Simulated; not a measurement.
{"formula": "Y6CoI10", "space_group": "P-1", "property": "orbital make-up of the electronic states", "method": {"name": "r²SCAN+rVV10, with Löwdin's projections of the states", "program": "our DFT code", "known_error": "In our tests on 61 crystals, our DFT code and VASP agreed within 0.05 eV on a centre and 1 point on a share nine times in ten, but another choice of orbitals often changes a share by 10 to 60% of itself, and typically moves a centre by 0.1 eV, or by 0.3 for an early metal's d and 0.7 for a metal's p."}, "notes": ["Our DFT code projects the states on free atoms' orbitals, made orthogonal by Löwdin's method, and our own script averages over energy, so counts and shares are approximate.", "A shell's centre is the mean energy of the middle 80% of its filled states, over all its element's atoms, and its marks are the means around their 10% and 90% points. Its count includes its share of the bonds, so a formally empty shell has one too.", "Energies are from the valence-band top, and states are counted down to −12 eV, or −17 for Y 4d and I 5p. A shell may have gaps between its marks, so its centre is a mean and needn't be a level. Weight in a distant band can pull a mark far out, and the centre too.", "The shares of the highest filled and the lowest empty state are means over any states that are degenerate with them. Those within 0.3 eV can differ, since a flatter band nearby can outweigh that state.", "The rest of the states lies in shells that aren't named, such as most elements' outer s, or in no orbital, as between the atoms. Most metals' empty p shells aren't projected on, so their neighbours' counts and shares take in part of that weight.", "The d shell of Y is wide enough to take in part of the neighbours' states, so its weight in the filled states can be too high.", "These states are calculated without spin–orbit coupling, which would split I 5p.", "The remaining notes are on the crystal's structure and ground state.", "Without a U, the gap in r²SCAN+rVV10 of a compound with moments on an open d shell can be several times too narrow.", "r²SCAN+rVV10 can choose the wrong magnetic order, or give one to a crystal that really has none."], "caution": "The crystal's structure or ground state is in some doubt; see the notes after the results.", "structure": {"cell": {"a": 7.581, "b": 9.44, "c": 9.558, "alpha": 107.65, "beta": 97.23, "gamma": 104.99}, "sites": [["Y", "2i", 0.0295, 0.7266, 0.9195], ["Y", "2i", 0.113, 0.0401, 0.7577], ["Y", "2i", 0.3517, 0.1257, 0.1661], ["Co", "1a", 0, 0, 0], ["I", "2i", 0.0872, 0.3741, 0.8164], ["I", "2i", 0.2112, 0.7325, 0.6447], ["I", "2i", 0.2699, 0.0918, 0.4679], ["I", "2i", 0.3591, 0.4607, 0.2772], ["I", "2i", 0.451, 0.8084, 0.0934]], "relaxed_in": "r²SCAN+rVV10", "starting_structure": "a calculated one from the Materials Project"}, "values": {"filled_shells": {"Y 4d": {"electrons_per_atom": 2.0, "centre_eV": -2.7, "lower_mark_eV": null, "upper_mark_eV": -0.2}, "Co 3d": {"electrons_per_atom": 7.8, "centre_eV": -1.77, "lower_mark_eV": -2.1, "upper_mark_eV": -1.4}, "I 5p": {"electrons_per_atom": 5.3, "centre_eV": -3.99, "lower_mark_eV": -5.3, "upper_mark_eV": -2.8}}, "shares_within_0.3_eV_of_the_valence_band_top_percent": {"Y 4d": 71, "I 5p": 8, "the rest": 20}, "shares_within_0.3_eV_of_the_conduction_band_bottom_percent": {"Y 4d": 72, "I 5p": 9, "the rest": 19}, "shares_of_the_highest_filled_state_percent": {"Y 4d": 70, "I 5p": 10, "the rest": 19}, "shares_of_the_lowest_empty_state_percent": {"Y 4d": 71, "I 5p": 9, "the rest": 19}, "other_spins_edge_below_the_valence_band_top_eV": 0.21, "other_spins_edge_above_the_conduction_band_bottom_eV": 0.54, "top_and_bottom_have_opposite_spins": false}, "ground_state": {"method": "r²SCAN+rVV10", "program": "our DFT code", "energy_above_hull_meV_per_atom": 1, "magnetic_order": "ferrimagnetic", "kind_of_order_is_decided_in_this_method": false}, "notes_on_the_results": {"notes": ["Part of Y 4d lies far down, among the s bands, which pull its lower mark down to −8.3 eV, so that isn't given as a value.", "The remaining notes are on the crystal's structure and ground state.", "The magnetic order is undecided, since the lowest states are too close to rank with confidence.", "The gap depends on the order: in r²SCAN+rVV10 and on the same k-points, another state, with opposed spins and no net moment, has a gap that is 0.10 eV wider."]}, "run_times": {"this_property": ["Our DFT code, r²SCAN+rVV10 single point with density of states (17 atoms, 4×4×4 k-mesh, 392-point k-mesh for the density of states, spin-polarised): 11 min on 16 vCPUs (AMD EPYC)."]}}